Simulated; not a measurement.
{"formula": "Mn5Si3", "space_group": "I4/mcm", "property": "Bader charges", "method": {"name": "r²SCAN, with Bader's analysis of the density", "program": "our DFT code", "known_error": "In our tests on over 100 crystals, our DFT code's and VASP's mean charges of an element differed by 0.01 e in the median, and by about 0.3 e at most, in perchlorates, where our DFT code's match a calculation with all the electrons."}, "notes": ["Sites are numbered by element in the order of the structure's list, and are given only where an element's atoms differ by 0.05 e or more.", "A Bader charge is not an oxidation state: in a salt it's usually smaller, and in an alloy it also counts how the atoms share the space.", "Our own script averages the atoms' charges, and gives any maximum of the density on a bond between two like atoms of a non-metal or metalloid to those atoms.", "Electrons between the atoms, as in an electride, count as an atom's unless the density has a maximum there.", "The remaining notes are on the crystal's structure and ground state.", "r²SCAN can give a metal moments that are too large, or that the real one lacks, and can choose the wrong order."], "values": {"mean_charges_e": {"Mn": 0.39, "Si": -0.65}, "charges_of_unlike_sites_e": {"Mn1": 0.26, "Mn2": 0.42, "Si1": -0.6, "Si2": -0.67}, "mean_basin_volumes_Å3": {"Mn": 11.2, "Si": 15.0}}, "structure": {"cell": {"a": 9.194, "c": 4.775}, "sites": [["Mn", "4b", 0, 0.5, 0.25], ["Mn", "16k", 0.0796, 0.2187, 0], ["Si", "4a", 0, 0, 0.25], ["Si", "8h", 0.1593, 0.6593, 0]], "relaxed_in": "r²SCAN", "starting_structure": "a guess, made by putting other elements into another crystal's structure, and relaxing or resizing it with learned potentials"}, "ground_state": {"method": "r²SCAN", "program": "our DFT code", "energy_above_hull_meV_per_atom": 61, "magnetic_order": "ferromagnetic"}, "notes_on_the_results": {"notes": ["The remaining notes are on the crystal's structure and ground state.", "The crystal lies 61 meV per atom above another structure of this formula, a measured one (COD 9016260) in space group P6_3/mcm."]}, "run_times": {"this_property": ["Our DFT code, r²SCAN single point with Bader charges (16 atoms, 648 k-points, spin-polarised): 49 s on 16 vCPUs (AMD EPYC)."]}}